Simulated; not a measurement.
{"formula": "Cr2MnAl", "space_group": "Immm", "property": "relaxed structure and formation energy", "method": {"name": "r²SCAN", "program": "dft", "known_error": "On magnetic metals in our tests, it missed measured formation enthalpies by 0.08 eV per atom and volumes by 2% on average. Its competing phases and elements may have used any of our builds. Put on one zero, their energies agreed within 0.13 meV per atom in nine of ten, but about one magnetic run in fifty ended in another state."}, "notes": ["A learned potential took the relaxation's first steps, and DFT finished it. No distortion of lower symmetry was looked for, except any that an order of spins or orbitals brings, so the crystal may be unstable against one.", "The hull is built from a list of measured and predicted phases of these elements, in the same method. Most of those were relaxed by a learned potential and then loosely by DFT, which in a few left the potential's cell as it was.", "In our tests the cohesive energies of 22 transition metals missed by 0.4 eV per atom on average, and a compound carries its elements' errors in proportion.", "The states at the Fermi level are averaged over about 0.1 eV.", "The formation energy is relative to antiferromagnetic bcc Cr, antiferromagnetic δ-Mn (lower in r²SCAN than its usual form) and fcc Al.", "Our list of phases has no other structure of this formula, so none was compared.", "r²SCAN puts the magnetic metals Cr, Fe and Co too low in energy beside many of their compounds, so one that has been made can seem unstable, most of all where that element is among its competing phases. In our tests, the formation energies of CoSb, Co₂P, Zr₂Co, HfCo₂, FeGe, FeSi and Cr₃Si lay about 0.1 to 0.2 eV per atom above measured ones, but those of Pt's alloys with Cr or Fe (CrPt₃, FePt, FePt₃ and Fe₃Pt) lay about as far below.", "r²SCAN can give a metal moments that are too large, or that the real one lacks, and can choose the wrong order.", "r²SCAN's large moments on Cr made several metals' volumes over 5% too large in our tests."], "caution": "Some of these results are doubtful; see the notes after them.", "structure": {"cell": {"a": 3.041, "b": 4.25, "c": 8.615}, "sites": [["Cr", "4i", 0, 0, 0.2419], ["Mn", "2b", 0, 0.5, 0.5], ["Al", "2d", 0.5, 0, 0.5]], "relaxed_in": "r²SCAN", "before_relaxation": {"source": "a calculated one from the Alexandria database", "space_group": "Immm", "cell": {"a": 2.882, "b": 4.031, "c": 8.176}, "sites": [["Cr", "4i", 0, 0, 0.2376], ["Mn", "2b", 0, 0.5, 0.5], ["Al", "2d", 0.5, 0, 0.5]]}}, "values": {"formation_energy_eV_per_atom": -0.118, "energy_above_hull_meV_per_atom": 45, "cohesive_energy_eV_per_atom": 3.57, "band_gap_eV": 0.0, "states_at_fermi_level_per_eV_per_atom": 0.67, "unenhanced_sommerfeld_coefficient_mJ_per_K2_per_mol_of_atoms": 1.59, "density_g_per_cm3": 5.55, "volume_Å3_per_atom": 13.92, "magnetic_order": "antiferromagnetic", "kind_of_order_is_decided_in_this_method": true, "net_moment_μB_per_formula_unit": 0.0, "dimensions_of_bonding": 3, "is_polar": false, "nearest_neighbours_Å": {"Cr–Mn": 2.58, "Mn–Al": 2.61}, "neighbours": {"Cr": "4 Mn (2 at 2.58 and 2 at 3.08 Å), 6 Cr (4 at 2.62 and 2 at 3.04 Å) and 4 Al (2 at 2.69 and 2 at 2.98 Å)", "Mn": "8 Cr (4 at 2.58 and 4 at 3.08 Å), 4 Al at 2.61 Å and 2 Mn at 3.04 Å", "Al": "4 Mn at 2.61 Å, 8 Cr (4 at 2.69 and 4 at 2.98 Å) and 2 Al at 3.04 Å"}, "lowest_mixture_of_other_formulas": [{"formula": "MnAl", "space_group": "P4/mmm", "share_of_atoms": 0.5, "formation_energy_eV_per_atom": -0.324, "structure_is_from": "the Materials Project"}, {"formula": "Cr", "share_of_atoms": 0.5}], "energy_above_that_mixture_meV_per_atom": 45}, "notes_on_the_results": {"notes": ["In a separate calculation of its elastic constants at 0 K, a strain lowered the structure's energy, so it came out mechanically unstable. These values are for it undistorted."]}, "run_times": {"relaxation_and_ground_state": ["The learned potential PET-OMat, first guess at the structure, which DFT may not use (4 atoms): 9 s on 4 vCPUs (Intel Xeon).", "r²SCAN single point, 6 runs (4 atoms, spin-polarised): from 14 s (192 k-points) to 3.2 min (960 k-points, light settings) on 4 vCPUs (AMD EPYC), summing to 11 min.", "r²SCAN relaxation, 6 runs (spin-polarised): from 12 s (8 atoms, 378 k-points, 7 steps) to 29 s (8 atoms, 420 k-points, 14 steps) on 16 vCPUs (AMD EPYC), summing to 2.1 min.", "r²SCAN single point, 13 runs (light settings): from 7 s (4 atoms, 960 k-points) to 21 s (8 atoms, 480 k-points, spin-polarised) on 4 vCPUs (AMD EPYC), summing to 3.0 min.", "r²SCAN single point, 10 runs (8 atoms, spin-polarised): from 7 s (480 k-points, light settings) to 13 s (512 k-points, light settings) on 16 vCPUs (AMD EPYC), summing to 99 s.", "r²SCAN single point with band energies (8 atoms, 792 k-points, bands at 345 k-points, spin-polarised): 16 s on 16 vCPUs (AMD EPYC).", "Together these used 2.0 vCPU-hours."]}}